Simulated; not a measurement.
{"formula": "V4O3F9", "space_group": "P1", "property": "Bader charges", "method": {"name": "r²SCAN+U (U = 1 eV on V), with Bader's analysis of the density", "program": "our DFT code", "known_error": "In our tests on over 100 crystals, our DFT code's and VASP's mean charges of an element differed by 0.01 e in the median, and by about 0.3 e at most, in perchlorates, where our DFT code's match a calculation with all the electrons."}, "notes": ["Sites are numbered by element in the order of the structure's list, and are given only where an element's atoms differ by 0.05 e or more.", "A Bader charge is not an oxidation state: in a salt it's usually smaller, and in an alloy it also counts how the atoms share the space.", "Our own script averages the atoms' charges, and gives any maximum of the density on a bond between two like atoms of a non-metal or metalloid to those atoms.", "The remaining notes are on the crystal's structure and ground state.", "In our tests on five chlorides and bromides, the gap in r²SCAN with a U was up to 1.5 eV too narrow. We have tested no fluoride, whose gap may be several eV too narrow.", "r²SCAN+U can choose the wrong magnetic order, or give one to a crystal that really has none."], "caution": "The crystal's structure or ground state is in some doubt; see the notes after the results.", "values": {"mean_charges_e": {"V": 2.28, "O": -0.9, "F": -0.71}, "charges_of_unlike_sites_e": {"V1": 2.29, "V2": 2.32, "V3": 2.31, "V4": 2.32, "V5": 2.29, "V6": 2.28, "V7": 2.2, "V8": 2.2}, "mean_basin_volumes_Å3": {"V": 7.1, "O": 14.8, "F": 13.9}}, "structure": {"cell": {"a": 5.121, "b": 5.287, "c": 17.101, "alpha": 88.97, "beta": 81.78, "gamma": 61.18}, "sites": [["V", "1a", 0, 0, 0], ["V", "1a", 0.0047, 0.5281, 0.4982], ["V", "1a", 0.2401, 0.3974, 0.1293], ["V", "1a", 0.2696, 0.8754, 0.6306], ["V", "1a", 0.5294, 0.2969, 0.7506], ["V", "1a", 0.5506, 0.7617, 0.2524], ["V", "1a", 0.767, 0.6456, 0.8753], ["V", "1a", 0.7753, 0.1082, 0.3774], ["O", "1a", 0.3066, 0.6059, 0.6865], ["O", "1a", 0.6739, 0.4643, 0.7935], ["O", "1a", 0.6839, 0.9458, 0.2932], ["O", "1a", 0.8268, 0.8015, 0.4419], ["O", "1a", 0.8648, 0.8229, 0.958], ["O", "1a", 0.8814, 0.5754, 0.1679], ["F", "1a", 0.1876, 0.4205, 0.8361], ["F", "1a", 0.1942, 0.9085, 0.336], ["F", "1a", 0.1991, 0.2171, 0.0393], ["F", "1a", 0.2164, 0.7132, 0.5378], ["F", "1a", 0.2327, 0.2031, 0.5635], ["F", "1a", 0.2497, 0.697, 0.0637], ["F", "1a", 0.3155, 0.0488, 0.1841], ["F", "1a", 0.3328, 0.087, 0.7094], ["F", "1a", 0.348, 0.8718, 0.915], ["F", "1a", 0.3509, 0.3212, 0.4163], ["F", "1a", 0.3745, 0.5309, 0.2118], ["F", "1a", 0.6917, 0.1757, 0.0896], ["F", "1a", 0.701, 0.6924, 0.5906], ["F", "1a", 0.7409, 0.4299, 0.3167], ["F", "1a", 0.7414, 0.9393, 0.8055], ["F", "1a", 0.7911, 0.3506, 0.9446], ["F", "1a", 0.8374, 0.1147, 0.6593], ["F", "1a", 0.8436, 0.2922, 0.4679]], "relaxed_in": "r²SCAN+U (U = 1 eV on V)", "starting_structure": "a calculated one from the Materials Project"}, "ground_state": {"method": "r²SCAN+U", "program": "our DFT code", "energy_above_hull_meV_per_atom": 3, "magnetic_order": "ferrimagnetic", "kind_of_order_is_decided_in_this_method": false}, "notes_on_the_results": {"notes": ["The remaining notes are on the crystal's structure and ground state.", "The magnetic order is undecided, since the lowest states are too close to rank with confidence."]}, "run_times": {"this_property": ["Our DFT code, r²SCAN+U single point with Bader charges (32 atoms, 112 k-points, spin-polarised): 4.8 min on 16 vCPUs (Intel Xeon)."]}}